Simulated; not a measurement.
{"formula": "TiV4Ir5", "space_group": "Pmma", "property": "Bader charges", "method": {"name": "r²SCAN, with Bader's analysis of the density", "program": "our DFT code", "known_error": "In our tests on over 100 crystals, our DFT code's and VASP's mean charges of an element differed by 0.01 e in the median, and by about 0.3 e at most, in perchlorates, where our DFT code's match a calculation with all the electrons."}, "notes": ["Sites are numbered by element in the order of the structure's list, and are given only where an element's atoms differ by 0.05 e or more.", "A Bader charge is not an oxidation state: in a salt it's usually smaller, and in an alloy it also counts how the atoms share the space.", "Our own script averages the atoms' charges, and gives any maximum of the density on a bond between two like atoms of a non-metal or metalloid to those atoms.", "Electrons between the atoms, as in an electride, count as an atom's unless the density has a maximum there.", "The values leave out spin–orbit coupling.", "The remaining notes are on the crystal's structure and ground state.", "r²SCAN can give a metal moments that are too large, or that the real one lacks, and can choose the wrong order."], "caution": "The crystal's structure or ground state is in some doubt; see the notes after the results.", "structure": {"cell": {"a": 4.013, "b": 17.713, "c": 7.839}, "sites": [["Ti", "2e", 0.25, 0, 0.1004], ["Ti", "2e", 0.25, 0, 0.6494], ["V", "4k", 0.25, 0.1998, 0.5973], ["V", "4k", 0.25, 0.2006, 0.1553], ["V", "4k", 0.25, 0.3971, 0.1089], ["V", "4k", 0.25, 0.4015, 0.6385], ["Ir", "2f", 0.25, 0.5, 0.3751], ["Ir", "2f", 0.25, 0.5, 0.876], ["Ir", "4k", 0.25, 0.0936, 0.3748], ["Ir", "4k", 0.25, 0.1141, 0.8762], ["Ir", "4k", 0.25, 0.2896, 0.8758], ["Ir", "4k", 0.25, 0.307, 0.3753]], "relaxed_in": "r²SCAN", "starting_structure": "a calculated one from the Alexandria database"}, "values": {"mean_charges_e": {"Ti": 1.44, "V": 1.21, "Ir": -1.25}, "charges_of_unlike_sites_e": {"Ti1": 1.34, "Ti2": 1.54, "V1": 1.09, "V2": 1.32, "V3": 1.15, "V4": 1.27, "Ir1": -1.14, "Ir2": -1.28, "Ir3": -1.33, "Ir4": -1.32, "Ir5": -1.17, "Ir6": -1.24}, "mean_basin_volumes_Å3": {"Ti": 8.9, "V": 9.1, "Ir": 18.8}}, "ground_state": {"method": "r²SCAN", "program": "our DFT code", "energy_above_hull_meV_per_atom": 50, "magnetic_order": "ferrimagnetic", "kind_of_order_is_decided_in_this_method": false}, "notes_on_the_results": {"notes": ["The remaining notes are on the crystal's structure and ground state.", "The crystal's relaxation began in space group P4/mmm with 10 atoms in the primitive cell, and didn't keep that symmetry.", "The magnetic order is undecided, since the lowest states are too close to rank with confidence.", "Against the structure on which the magnetic orders were first compared, the lowest one's relaxation strains the crystal by up to 1.8% and shifts atoms by up to 0.24 Å."]}, "run_times": {"this_property": ["Our DFT code, r²SCAN single point with Bader charges (40 atoms, 200 k-points, spin-polarised): 9.5 min on 16 vCPUs (AMD EPYC)."]}}